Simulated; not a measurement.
{"formula": "ZrMnFe", "space_group": "Imma", "property": "optical response and colour of a metal", "method": {"name": "r²SCAN", "program": "dft", "known_error": "In our tests on 21 metals, its reflectance near 633 nm missed the measured one by 4 percentage points in the median, but by 19 to 28 in copper, TiN and AuAl₂, and in an earlier test by 38 in VN."}, "notes": ["The spectrum is that of independent particles, without local fields or spin–orbit coupling. The free electrons' damping isn't calculated, but taken as 0.1 eV. The transitions between bands are smeared by 0.1 eV, and their lifetimes, which would smooth peaks and dips, are left out.", "A reflectance is a flat surface's at normal incidence, and the colour is that of its mirror reflection in daylight. They and ε are means over polarisations. The film is free-standing and has that mean ε, and the sunlight is AM1.5G. The sphere is far smaller than the wavelength, and a value for a range is a mean over photon energy.", "These are the figures of the magnetic order that is given, and can change much with that order. The plasma energy and colour can be far off if the moments are false.", "The lowest plasmon is taken as the first energy at which ε₁ rises through zero with an ε₂ under 2, or under 5 if that zero is sharp. The strongest peak of energy loss can lie far higher. Over 8 eV ε₁ often grazes zero, so the plasmon can be many eV wide, and another zero could have counted. Its energy hasn't been tested against measurement.", "The remaining notes are on the crystal's structure and ground state.", "r²SCAN puts the magnetic metals Cr, Fe and Co too low in energy beside many of their compounds, so one that has been made can seem unstable, most of all where that element is among its competing phases.", "r²SCAN can give a metal moments that are too large, or that the real one lacks, and can choose the wrong order."], "caution": "The crystal's structure or ground state is in some doubt; see the notes after the results.", "structure": {"cell": {"a": 4.976, "b": 5.187, "c": 7.127}, "sites": [["Zr", "4e", 0, 0.25, 0.6235], ["Mn", "4a", 0, 0, 0], ["Fe", "4c", 0.25, 0.25, 0.25]], "relaxed_in": "r²SCAN", "starting_structure": "a calculated one from the Alexandria database"}, "values": {"unscreened_plasma_energy_of_free_electrons_eV": 3.31, "least_unscreened_plasma_energy_over_polarisations_eV": 3.17, "polarisation_of_plasmon_and_onset": "none, as they are those of the mean ε", "lowest_plasmon_eV": 9.47, "interband_onset_eV": null, "reflectance_percent": {"450 nm": 56, "550 nm": 60, "633 nm": 58, "650 nm": 58}, "permittivity_at_633_nm": {"ε1": 1.8, "ε2": 29}, "interband_ε2": {"0.5 eV": 57, "0.75 eV": 43, "1 eV": 42, "1.25 eV": 30, "1.5 eV": 29, "2 eV": 28, "3 eV": 14, "5 eV": 10}, "colour_CIELAB": {"L*": 81, "a*": -1, "b*": 3, "C*": 3}, "sunlight_absorbed_by_an_opaque_piece_percent": 41, "daylight_through_a_10_nm_film_percent": 17, "width_of_hyperbolic_range_eV": 0.0, "absorption_of_a_small_sphere_in_water_um2_per_um3": {"400 to 700 nm": 13, "700 to 1350 nm": 4.2}, "mean_interband_ε2_from_800_to_2500_nm": 39}, "ground_state": {"method": "r²SCAN", "program": "dft", "energy_above_hull_meV_per_atom": 53, "magnetic_order": "ferrimagnetic"}, "notes_on_the_results": {"notes": ["The free electrons' plasma energy is 3.31 eV (3.4 along a, 3.4 along b and 3.2 along c). The mean ε₁ first rises through zero at 0.67 eV, but with an ε₂ of 49 that is too damped to count as a plasmon. The lowest zero that is sharp, or has little loss, is the plasmon at 9.47 eV.", "The mean ε₂ of the transitions between bands is already over 1 at 0.3 eV, the lowest energy that is looked at, so no onset is given. A clear window, in which it stays under 1 just above the plasmon, is looked for only where the plasmon lies under 5 eV.", "At 633 nm, depending on the polarisation, it reflects 59% along a, 57% along b and 59% along c, a contrast of 3 points by the unrounded values.", "The absorption of a small sphere of it in water has no strong, clear peak between 0.5 and 5 eV, but rises to 52 μm² per μm³ by 5 eV. The sphere's plasmon needs ε₁ near −3.5 and a small ε₂.", "From 3.65 eV to 3.90 eV, ε₁ is negative for one polarisation and positive for another, and that is the widest of several such stretches. But to count as hyperbolic it has to be larger in size than ε₂ in both, and no such range is 0.05 eV wide. Within that stretch it comes nearest at 3.80 eV, where ε is −1.1 + 15i along a, 0.40 + 12i along b and −1.9 + 13i along c.", "The remaining notes are on the crystal's structure and ground state.", "Another structure of this formula, one from the Materials Project in space group Amm2, lies 11 meV per atom below the crystal."]}, "run_times": {"this_property": ["r²SCAN single point with independent-particle optics (6 atoms, 10×10×10 k-mesh, 106 bands, k·p interpolation between the k-points, spin-polarised): 4.2 min on 4 vCPUs (Intel Xeon)."]}}